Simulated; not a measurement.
{"formula": "Ba7Ti2Ta4O21", "space_group": "R-3m", "property": "relaxed structure and formation energy", "method": {"name": "r²SCAN", "program": "dft", "known_error": "On oxides and halides in our tests, it missed measured formation enthalpies by 0.07 eV per atom and volumes by 1% on average. Its competing phases and elements may have used any of our builds. Put on one zero, their energies agreed within 0.13 meV per atom in nine of ten, but about one magnetic run in fifty ended in another state."}, "notes": ["A learned potential took the relaxation's first steps, and DFT finished it. No distortion of lower symmetry was looked for, except any that an order of spins or orbitals brings, so the crystal may be unstable against one.", "The values with spin–orbit coupling rest on a further run, with no atom moved. All the others leave it out.", "The hull is built from a list of measured and predicted phases of these elements, in the same method. Most of those were relaxed by a learned potential and then loosely by DFT, which in a few left the potential's cell as it was.", "In our tests the cohesive energies of 22 transition metals missed by 0.4 eV per atom on average, and a compound carries its elements' errors in proportion.", "A label such as Ba1 counts that element's sites, in the structure's order.", "The formation energy is relative to bcc Ba, ω-Ti (lower in r²SCAN than its usual form), bcc Ta and O₂ molecules.", "Our list of phases has no other structure of this formula, so none was compared.", "In a wide-gap oxide of Ti, V, Nb, Ta, Mo or W, the gap in r²SCAN is typically 0 to 15% below the measured edge of absorption, by our tests."], "structure": {"cell": {"a": 5.767, "c": 49.67}, "sites": [["Ba", "3a", 0, 0, 0], ["Ba", "6c", 0, 0, 0.1503], ["Ba", "6c", 0, 0, 0.2357], ["Ba", "6c", 0, 0, 0.3818], ["Ti", "6c", 0, 0, 0.0747], ["Ta", "6c", 0, 0, 0.3081], ["Ta", "6c", 0, 0, 0.4553], ["O", "9e", 0.5, 0, 0], ["O", "18h", 0.1634, 0.8366, 0.0924], ["O", "18h", 0.1637, 0.8363, 0.4726], ["O", "18h", 0.1643, 0.8357, 0.7127]], "relaxed_in": "r²SCAN", "before_relaxation": {"source": "a guess, made by putting other elements into another crystal's structure, and relaxing or resizing it with learned potentials", "space_group": "R-3m", "cell": {"a": 5.77, "c": 49.652}, "sites": [["Ba", "3a", 0, 0, 0], ["Ba", "6c", 0, 0, 0.1501], ["Ba", "6c", 0, 0, 0.2355], ["Ba", "6c", 0, 0, 0.3819], ["Ti", "6c", 0, 0, 0.0748], ["Ta", "6c", 0, 0, 0.308], ["Ta", "6c", 0, 0, 0.4553], ["O", "9e", 0.5, 0, 0], ["O", "18h", 0.1631, 0.8369, 0.0925], ["O", "18h", 0.1636, 0.8364, 0.4727], ["O", "18h", 0.1644, 0.8356, 0.7127]]}}, "values": {"formation_energy_eV_per_atom": -3.34, "energy_above_hull_meV_per_atom": 2, "cohesive_energy_eV_per_atom": 6.73, "band_gap_eV": 3.34, "gap_is_direct": false, "least_direct_gap_eV": 3.35, "density_g_per_cm3": 7.37, "volume_Å3_per_atom": 14.03, "magnetic_order": "none", "formation_energy_with_spin_orbit_eV_per_atom": -3.339, "band_gap_with_spin_orbit_eV": 3.27, "least_direct_gap_with_spin_orbit_eV": 3.27, "dimensions_of_bonding": 3, "is_polar": false, "nearest_neighbours_Å": {"Ta–O": 1.85, "Ti–O": 1.85, "Ba–O": 2.67}, "neighbours": {"Ba1, Ba3 and Ba4": "12 O at 2.67 to 3.05 Å [BaO₁₂ cuboctahedron]", "Ba2": "12 O (3 at 2.75, 6 at 2.94 and 3 at 3.30 Å) [BaO₁₂ anticuboctahedron]", "Ti": "6 O (3 at 1.85 and 3 at 2.21 Å) [TiO₆ octahedron, uneven bonds, angles 83 to 99°]", "Ta1": "6 O (3 at 1.94 and 3 at 2.09 Å) [TaO₆ octahedron, angles 87 to 94°]", "Ta2": "6 O (3 at 1.85 and 3 at 2.24 Å) [TaO₆ octahedron, uneven bonds, angles 82 to 100°]", "O1": "2 Ta at 2.09 Å (180° apart) and 4 Ba (2 at 2.88 and 2 at 2.93 Å)", "O2": "1 Ti at 1.85 Å, 1 Ta at 2.24 Å (Ti–O–Ta 168°) and 4 Ba (1 at 2.77, 2 at 2.90 and 1 at 3.30 Å)", "O3": "1 Ta at 1.85 Å and 4 Ba (1 at 2.67, 1 at 2.75 and 2 at 2.94 Å)", "O4": "1 Ta at 1.94 Å, 1 Ti at 2.21 Å (Ta–O–Ti 172°) and 4 Ba (1 at 2.84, 2 at 2.89 and 1 at 3.05 Å)"}, "shortest_distances_of_other_pairs_Å": {"Ba–Ti": 3.52, "Ba–Ta": 3.52, "Ba–Ba": 3.71}, "lowest_mixture_of_other_formulas": [{"formula": "Ba5Ta4O15", "space_group": "P-3m1", "share_of_atoms": 0.706, "formation_energy_eV_per_atom": -3.315, "structure_is_from": "the Materials Project"}, {"formula": "BaTiO3", "space_group": "R3m", "share_of_atoms": 0.294, "formation_energy_eV_per_atom": -3.408, "structure_is_from": "the Materials Project"}], "energy_above_that_mixture_meV_per_atom": 2}, "notes_on_the_results": {"notes": ["Through its 12 O, each Ba shares faces with 6 to 7 Ba, 1 to 3 Ti and 3 to 6 Ta, and corners with 9 to 12 Ba and 0 to 3 Ta. Through its 6 O, Ti shares faces with 8 Ba, and corners with 6 Ta. Through its 6 O, Ta1 shares faces with 8 Ba, and corners with 3 Ti and 3 Ta (Ta–O–Ta 180°). Through its 6 O, Ta2 shares faces with 7 Ba, and corners with 3 Ba and 3 Ti.", "The relaxed crystal is itself among the listed phases, one built by analogy with a form of Ba₇Ti₂Nb₄O₂₁.", "No moments survive from a start with parallel spins.", "The band gap is indirect, from the zone-boundary point k = (0, 0, 1.5) to Γ. At their nearest, the two edges' k-points lie 0.19 Å⁻¹ apart. The least direct gap lies at the zone-boundary point k = (0, 0, 1.5). Here k is in the reciprocal axes of the conventional cell."]}, "run_times": {"relaxation_and_ground_state": ["The learned potential PET-MAD, first guess at the structure, which DFT may not use (34 atoms): 16 s on 4 vCPUs (AMD EPYC).", "r²SCAN single point, 2 runs (34 atoms): 11 s (16 k-points) and 21 s (25 k-points, spin-polarised) on 4 vCPUs (AMD EPYC).", "r²SCAN single point (34 atoms, 100 k-points): 11 s on 16 vCPUs (AMD EPYC).", "r²SCAN relaxation (34 atoms, 25 k-points, 7 steps): 11 s on 16 vCPUs (AMD EPYC).", "r²SCAN single point with band energies (34 atoms, 25 k-points, bands at 22 k-points): 11 s on 16 vCPUs (AMD EPYC).", "r²SCAN single point with band energies (34 atoms, 25 k-points, bands at 6 k-points): 16 s on 4 vCPUs (AMD EPYC).", "r²SCAN+SOC single point with band energies (34 atoms, 16 k-points, bands at 10 k-points): 19 s on 16 vCPUs (AMD EPYC).", "Together these used 18 vCPU-minutes."]}}